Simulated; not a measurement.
{"material": "amorphous Si₅₅Ca₂₇Zr₁₈ oxide", "family": "silicate glasses and oxynitrides", "design": {"base": "Si", "second": "Zr", "second_percent": 18, "third": "Ca", "third_percent": 27, "fourth": null, "fourth_percent": 0, "nitrogen": 0}, "nominal_atomic_percent": {"Ca": 9.89, "O": 63.37, "Si": 20.15, "Zr": 6.59}, "method": "One cell of this glass, which learned potentials quenched from the melt and DFT then relaxed. One cell's values scatter about the glass's. Springs kept the hot anions from pairing. So fast a quench leaves more disorder than a real glass has, and the composition may really crystallise or unmix. VASP then calculated the cells in r²SCAN+rVV10 at one k-point, without spin. A cell counts as relaxed if no force is over 0.15 eV/Å. A learned potential proposes how the ions follow a strain or a field, and directions in which it slides are pinned. That can leave one cell's modulus a fifth too high. The moduli are Voigt's averages, an upper bound. Neighbours are counted within 1.32 times the cation's usual distance to its three nearest anions, and their means are over the cations. The mean bond length averages each kind of bond's median. The formation energy is from the elements' crystals and molecules, whose runs had their own cutoff and k-meshes, with no correction. The electrons' responses are plain r²SCAN's. The spectrum is of independent electrons on a finer mesh, with the empty bands raised by HSE06's shift. Tauc's line is fitted where α is 30,000 to 200,000 per cm, and no gap is given where it ends well below the cells' lowest transitions. The index is at 633 nm, from ε∞ in a finite field, with that spectrum's dispersion.", "check_against_measurements": {"summary": "Against measurements on dense films and bulk glasses of oxides and oxynitrides, this method's mean error, and its root-mean-square error in a change, were: density 1% low and 5% (45 cases); Young's modulus 18% low and 21% (29 cases); index 1% high and 3% (34 cases); dielectric constant κ 3% low and 37% (76 cases); Tauc gap 13% low and 23% (31 cases, and 1 with no value). Over amorphous materials of all sorts, they were 1% high and 2% for 50 bond lengths, and 1% high and 13% for 53 coordination numbers. No formation energy or thermal conductivity was compared.", "properties": {"density": {"bar": "met", "least_change_taken_as_resolved": "12%"}, "Young's modulus": {"bar": "missed, with an error in a change of 21% (23% among films), against a bar of 11% and 64% for predicting no change", "least_change_taken_as_resolved": "26%"}, "refractive index": {"bar": "missed, with an error in a change of 4.1% among films, against a bar of 3.5% and 19% for predicting no change", "least_change_taken_as_resolved": "7%"}, "dielectric constant κ": {"bar": "missed, with an error in a change of 37% (45% among films), against a bar of 15% and 90% for predicting no change", "least_change_taken_as_resolved": "57%"}, "Tauc gap": {"bar": "missed, with an error in a change of 23%, against a bar of 9% and 39% for predicting no change", "least_change_taken_as_resolved": "26%"}, "mean bond length": {"bar": "missed, with an error in a change of 2.7% among films, against a bar of 2% and 22% for predicting no change", "least_change_taken_as_resolved": "4%"}, "mean coordination number": {"bar": "missed, with an error in a change of 13% (15% among films), against a bar of 10% and 69% for predicting no change", "least_change_taken_as_resolved": "17%"}}}, "atoms_in_the_cell": {"Ca": 10, "O": 64, "Si": 20, "Zr": 7}, "density_g_per_cm3": 3.121, "youngs_modulus_gpa": 84.765, "mean_coordination": 4.919, "mean_bond_length_angstrom": 1.99, "formation_energy_ev_per_atom": -3.228, "bulk_modulus_gpa": 54.657, "shear_modulus_gpa": 34.137, "failures": [], "structure_from_the_learned_potential": {"cubic_cell_side_angstrom": 11.208, "positions_angstrom": {"Ca": [[2.41, 2.953, 2.449], [8.094, 6.961, 4.471], [11.049, 8.514, 3.277], [8.1, 3.303, 5.81], [3.689, 7.144, 5.095], [1.037, 0.393, 8.523], [5.682, 10.944, 9.129], [1.589, 8.356, 8.443], [8.751, 9.283, 9.629], [1.704, 5.452, 11.106]], "O": [[7.149, 5.074, 9.255], [11.109, 9.763, 7.591], [3.36, 10.156, 5.378], [2.775, 2.243, 9.309], [1.291, 4.721, 5.925], [11.087, 6.432, 7.923], [0.631, 1.435, 6.626], [7.24, 0.982, 5.923], [9.133, 7.457, 2.437], [10.759, 1.833, 9.619], [0.188, 10.511, 4.831], [3.51, 8.121, 1.548], [4.594, 6.791, 7.722], [0.767, 9.596, 1.622], [5.223, 0.349, 4.284], [10.695, 5.411, 10.346], [2.629, 5.225, 1.957], [7.707, 10.821, 8.227], [3.24, 10.795, 2.661], [5.154, 9.346, 7.341], [7.212, 4.934, 4.669], [8.234, 4.523, 0.348], [4.71, 8.879, 3.719], [3.166, 3.345, 7.044], [8.261, 2.727, 9.473], [0.55, 1.421, 2.495], [0.36, 6.464, 1.568], [1.375, 3.002, 0.288], [10.338, 8.225, 5.48], [3.9, 4.65, 9.23], [6.191, 0.174, 1.582], [3.816, 2.044, 0.563], [2.008, 7.587, 6.428], [10.321, 8.227, 11.035], [2.917, 10.388, 8.06], [1.454, 6.89, 3.917], [9.998, 5.547, 4.874], [4.635, 3.014, 2.82], [9.134, 10.507, 6.014], [5.243, 6.462, 3.001], [9.434, 4.578, 2.506], [6.082, 8.654, 1.534], [8.026, 7.156, 10.681], [9.288, 2.246, 1.145], [1.431, 9.334, 10.472], [0.638, 4.435, 3.27], [9.17, 1.669, 7.351], [2.762, 6.922, 9.723], [1.361, 4.42, 8.854], [6.198, 7.483, 5.763], [5.366, 6.663, 10.207], [6.99, 7.663, 8.381], [2.227, 2.542, 4.678], [10.08, 2.869, 4.529], [4.54, 10.24, 11.136], [3.73, 4.816, 4.927], [1.815, 0.54, 11.084], [10.384, 10.787, 11.095], [7.034, 10.049, 10.667], [10.064, 3.978, 8.092], [7.13, 3.226, 2.412], [4.811, 0.625, 6.85], [5.706, 2.827, 5.349], [6.2, 3.022, 10.91]], "Si": [[10.594, 9.754, 6.061], [2.777, 3.692, 8.541], [4.113, 6.287, 9.223], [10.343, 4.336, 3.879], [5.802, 7.818, 7.239], [1.357, 5.825, 2.696], [6.019, 10.045, 0.676], [9.665, 2.5, 8.689], [7.418, 3.831, 10.271], [3.942, 10.406, 6.87], [11.041, 5.086, 8.813], [8.316, 0.308, 6.953], [4.125, 10.398, 3.932], [4.899, 7.909, 2.365], [2.591, 3.838, 5.603], [0.077, 9.468, 0.156], [5.663, 1.251, 5.567], [6.906, 6.638, 9.691], [8.517, 3.537, 1.663], [2.498, 1.987, 10.897]], "Zr": [[5.649, 2.08, 1.419], [0.454, 1.4, 4.779], [2.755, 9.862, 0.863], [9.587, 6.556, 0.787], [11.051, 1.41, 0.667], [0.46, 6.543, 5.948], [5.497, 4.471, 3.89]]}}, "structure_relaxed_by_dft": {"cubic_cell_side_angstrom": 11.178, "positions_angstrom": {"Ca": [[2.402, 2.945, 2.445], [8.078, 6.955, 4.47], [11.025, 8.492, 3.265], [8.09, 3.319, 5.811], [3.674, 7.147, 5.069], [1.019, 0.381, 8.52], [5.674, 10.94, 9.11], [1.577, 8.33, 8.427], [8.754, 9.266, 9.58], [1.706, 5.425, 11.083]], "O": [[7.112, 5.061, 9.227], [11.044, 9.734, 7.59], [3.343, 10.131, 5.36], [2.787, 2.227, 9.284], [1.274, 4.697, 5.921], [11.058, 6.424, 7.913], [0.616, 1.427, 6.627], [7.214, 1.0, 5.894], [9.115, 7.427, 2.436], [10.737, 1.848, 9.599], [0.238, 10.455, 4.831], [3.492, 8.105, 1.542], [4.575, 6.776, 7.71], [0.748, 9.587, 1.617], [5.196, 0.374, 4.263], [10.665, 5.364, 10.33], [2.651, 5.213, 1.953], [7.682, 10.768, 8.172], [3.205, 10.782, 2.652], [5.132, 9.325, 7.323], [7.216, 4.927, 4.648], [8.203, 4.52, 0.35], [4.709, 8.874, 3.692], [3.182, 3.336, 7.022], [8.23, 2.718, 9.447], [0.529, 1.418, 2.488], [0.373, 6.451, 1.564], [1.384, 2.99, 0.292], [10.298, 8.196, 5.468], [3.9, 4.636, 9.223], [6.191, 0.146, 1.612], [3.81, 1.978, 0.58], [2.003, 7.582, 6.412], [10.3, 8.18, 10.996], [2.891, 10.359, 8.048], [1.46, 6.878, 3.916], [9.981, 5.542, 4.857], [4.61, 3.009, 2.818], [9.127, 10.513, 5.946], [5.225, 6.442, 2.999], [9.431, 4.565, 2.486], [6.08, 8.604, 1.507], [8.008, 7.137, 10.661], [9.248, 2.236, 1.132], [1.434, 9.298, 10.442], [0.656, 4.425, 3.266], [9.145, 1.66, 7.331], [2.736, 6.9, 9.703], [1.36, 4.398, 8.823], [6.172, 7.465, 5.735], [5.346, 6.668, 10.198], [6.971, 7.644, 8.355], [2.227, 2.521, 4.67], [10.052, 2.862, 4.524], [4.544, 10.213, 11.1], [3.704, 4.819, 4.907], [1.792, 0.528, 11.03], [10.351, 10.747, 11.027], [7.036, 10.03, 10.626], [10.028, 3.974, 8.055], [7.108, 3.225, 2.424], [4.787, 0.634, 6.835], [5.67, 2.847, 5.346], [6.174, 3.002, 10.898]], "Si": [[10.568, 9.725, 6.044], [2.782, 3.677, 8.521], [4.098, 6.276, 9.212], [10.328, 4.324, 3.868], [5.782, 7.801, 7.216], [1.376, 5.817, 2.688], [6.027, 10.009, 0.672], [9.634, 2.497, 8.662], [7.382, 3.821, 10.246], [3.918, 10.382, 6.856], [11.014, 5.067, 8.79], [8.291, 0.308, 6.909], [4.106, 10.383, 3.914], [4.889, 7.885, 2.349], [2.584, 3.826, 5.59], [0.073, 9.428, 0.147], [5.634, 1.268, 5.553], [6.885, 6.629, 9.67], [8.489, 3.53, 1.662], [2.501, 1.965, 10.867]], "Zr": [[5.637, 2.055, 1.442], [0.456, 1.378, 4.773], [2.751, 9.846, 0.847], [9.555, 6.516, 0.786], [11.01, 1.395, 0.656], [0.457, 6.526, 5.936], [5.484, 4.465, 3.885]]}}, "run_times": ["melt and quench on the learned potential PET-MAD-S 1.6 (with VASP's single points, to correct its pressure), 6 runs (98 to 101 atoms): 4,847 to 8,104 s each on 4 vCPUs (AMD EPYC, Intel Xeon).", "r²SCAN+rVV10 relaxation in VASP, 6 runs (98 to 101 atoms): 480 to 1,494 s each on 16 vCPUs (AMD EPYC, Intel Xeon).", "r²SCAN response to a field in VASP, 4 runs (98 to 101 atoms): 1,104 to 2,788 s each on 16 vCPUs (AMD EPYC, Intel Xeon).", "r²SCAN+rVV10 force constants in VASP, 4 runs (98 to 101 atoms): 442 to 859 s each on 16 vCPUs (AMD EPYC, Intel Xeon).", "r²SCAN+rVV10 elastic constants in VASP, 6 runs (98 to 101 atoms): 809 to 1,252 s each on 16 vCPUs (AMD EPYC).", "HSE06 levels in VASP, 4 runs (98 to 101 atoms): 145 to 396 s each on 16 vCPUs (AMD EPYC).", "r²SCAN optical spectrum in VASP, 4 runs (98 to 101 atoms): 605 to 781 s each on 16 vCPUs (AMD EPYC, Intel Xeon)."]}